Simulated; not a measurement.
{"material": "P4/mmm MnAl(201) on P6₃/mmc BN(0001)", "family": "metals on semiconductors and insulators", "design": {"substrate": "BN", "film": "MnAl", "fit": 1}, "method": "One abrupt interface between two stoichiometric slabs in vacuum, at 0 K, with the film strained to the substrate. Indices are on the axes of each space group's standard setting. Each crystal was relaxed beforehand in r²SCAN+rVV10 in VASP. The learned potential PET-MAD ranked its faces and endings, and with D3 chose the arrangement, and but for magnetic metals and some other magnets set the film's thinning and inner displacements and each slab's far face, which DFT holds as they are. r²SCAN+rVV10 in our DFT code (PAW, 480 eV, dipole correction) relaxed up to 6 Å on each side of the interface, and the same atoms of each slab alone, for up to three pairs of endings. The values are those of the pair with the highest work of separation less the cost of its two cuts, which is the potential's less what the bare slabs gain in DFT. Band edges are those of the unstrained bulk crystals in HSE06, plus any spin–orbit shift from r²SCAN in VASP, lined up by the atoms' potentials in each slab's middle, and followed to the interface along any field there.", "check_against_measurements": {"summary": "The barriers were compared with published measurements on 249 pairs, whatever face was measured and with a pair's two barriers related by its measured gap, and were 0.45 eV off for electrons and 0.53 for holes (root mean square), with the largest misses on wide gaps. Their differences between two substrates under one metal beat predicting none, though for electrons only narrowly without the gaps of over 5 eV, but those between two metals on one substrate didn't: they were 0.44 eV off against 0.38, though 70% of those measured at 0.2 eV or more had the right sign. The works were compared with those of 62 pairs, mostly from liquid drops on ceramics or glass and then raised by 28% (the median by which the solid metals' calculated surface energies exceed their liquids' measured surface tensions), and were 0.76 J/m² too high on average, most of all on nitrides, SiC and diamond, and their differences were worse than predicting none (1.04 against 0.54 J/m²). The dipole is unchecked. Where two metals' barriers were calculated to differ by 0.65 eV or more, the measured difference was typically a third of that, so a ranking of metals is the calculation's, and may not hold in real contacts. The 25 electron barriers that were calculated at 0.6 eV or less, with 1.5 eV or more for holes, were 0.5 eV too low on average. About a fifth of the library was added after this comparison: most of its magnets, ordered alloys and semimetals, every crystal of over 24 atoms, and those with Pr, Nd or a noble gas. Eleven electron barriers with those metals, seven of them Cr's, were then 0.77 eV off, or 0.43 without Cr on BN, which was 2.2 eV too low. Three more were stopped unfinished.", "properties": {"electron barrier": {"bar": "missed, with an error in a change of substrate of 0.63 eV, against a bar of 0.40 and 1.31 for predicting no change", "least_change_taken_as_resolved": "0.65 eV"}, "hole barrier": {"bar": "missed, with an error in a change of substrate of 0.80 eV, against a bar of 0.40 and 1.71 for predicting no change", "least_change_taken_as_resolved": "0.8 eV"}}, "failed": {"a barrier's change between two metals on one substrate": "an error of 0.44 eV, against a bar of 0.40 and 0.38 for predicting no change", "work of separation": "an error in a change of 1.04 J/m², against a bar of 0.45 and 0.54 for predicting no change"}}, "known_limit": "Against measurements of liquid metals on crystals with a gap, this method's works of separation did worse than predicting no change. They are those of ideal, clean faces, and can be many times the measured ones, above all on diamond, SiC and nitrides.", "warnings": ["r²SCAN often makes a magnetic metal's moments too large, as it may MnAl's.", "Nothing tests how far the two crystals would react in time, or whether this interface could be grown. Other faces, endings or oxygen contents can give very different values."], "substrate": {"formula": "BN", "space_group": "P6_3/mmc", "lattice_lengths_A": [2.502, 2.502, 6.471], "face": "(0001)", "cells_in_the_ending": 1, "outer_planes_before_relaxing": "BN, BN at 3.2 Å", "on_the_relaxed_bare_face": "each element's outermost atom lies at a depth of 0.0 Å for B and 0.0 Å for N", "hse06_gap_eV": 5.52, "r2scan_rvv10_gap_without_spin_orbit_coupling_eV": 4.72, "spin_orbit_coupling_included": false, "bare_ionisation_energy_eV": 6.58, "bare_electron_affinity_eV": 1.07}, "film": {"formula": "MnAl", "space_group": "P4/mmm", "lattice_lengths_A": [2.79, 2.79, 3.52], "face": "(201)", "cells_in_the_ending": 1, "outer_planes_before_relaxing": "Mn, Al at 0.6 Å, Mn at 1.3 Å, Al at 1.9 Å", "on_the_relaxed_bare_face": "each element's outermost atom lies at a depth of 0.0 Å for Mn and 0.6 Å for Al", "note": "The lattice lengths are the unstrained crystal's, and the bare levels the strained film's.", "bare_work_function_eV": 4.25}, "fit": "3 cells of MnAl(201) on 12 of BN(0001), with [10-2] along [1-210], in 65.1 Å² and 198 atoms; the film is strained by +3.5% and −0.9% in the plane and −1.5% along its normal", "values": {"electron_barrier_eV": 2.27, "hole_barrier_eV": 3.24, "work_of_separation_J_per_m2": 0.37, "shortest_distance_across_A": 2.91, "interface_dipole_eV": 0.91}, "standard_errors": {}, "definitions": {"electron_barrier_eV": "The substrate's conduction edge less the Fermi level.", "hole_barrier_eV": "The Fermi level less the substrate's valence edge.", "work_of_separation_J_per_m2": "The energy to part the interface into two relaxed slabs, with the film still strained.", "shortest_distance_across_A": "The shortest distance between an atom of the substrate and one of the film.", "interface_dipole_eV": "How far joining raises the film's levels against the substrate's, from where a common vacuum level puts them."}, "search": ["the learned potential PET-MAD, with D3's dispersion, relaxed 32 placings of 2 pairs of endings, and has a work of separation of 0.54 J/m² for this one", "BN ends, before relaxing and in one cell of its face, in BN, BN at 3.2 Å", "MnAl ends, before relaxing and in one cell of its face, in Mn, Al at 0.6 Å, Mn at 1.3 Å, Al at 1.9 Å", "MnAl's (201) is (221) on the fcc-like axes that are often used for it", "the potential has no spin, and was given Cr in place of Mn", "in the search, magnetic MnAl kept its bulk's structure throughout"], "other_endings": ["in the same DFT with MnAl ending in Al, Mn at 0.6 Å, Al at 1.3 Å, Mn at 1.9 Å, which ranks 0.08 J/m² behind: electron barrier 2.79 eV, hole barrier 2.73 eV, dipole +0.57 eV and work of separation 0.31 J/m², with a bare work function of 4.42 eV for MnAl and Al–N nearest across (its joined cell's furthest atom, of Al, moved 0.23 Å)"], "bonding": "shortest distance across 2.91 Å (Mn–N, the film's atom first); contacts within 1.17 times their covalent radii and 0.7 Å of both atoms' shortest: none", "magnetism": ["bulk MnAl is antiferromagnetic, with 3.1 µB on Mn, which came lowest from 6 collinear starts in VASP's r²SCAN before it was relaxed, by 30 meV for each magnetic atom; longer and non-collinear orders weren't tried, and the real crystal's may differ", "in our DFT code's spheres, which differ from VASP's, its magnetic atoms nearest the interface have 3.9 µB on Mn, against 3.9 µB on Mn at the bare face; inside the slab they have 3.2 µB on Mn", "MnAl's cells are counted as magnetic ones, and its slab's moments needn't cancel", "with spins started as in the bulk, the joined cell has 11.4 µB, and its parts 11.5"], "moments_of_the_structures_atoms_bohr_magnetons": [0.0, 0.0, 0.0, 0.0, 0.0, 0.0, -0.0, 0.0, -0.0, 0.0, -0.0, 0.0, 0.0, 0.0, 0.0, 0.0, -0.0, 0.0, 0.0, 0.0, 0.0, 0.0, 0.0, 0.0, 0.0, 0.0, -0.0, 0.0, -0.0, 0.0, -0.0, 0.0, -0.0, 0.0, 0.0, 0.0, 0.0, 0.0, 0.0, 0.0, 0.0, 0.0, 0.0, 0.0, 0.0, 0.0, 0.0, -0.0, 0.0, 0.0, -0.0, 0.0, -0.0, 0.0, 0.0, -0.0, -0.0, -0.0, -0.0, -0.0, -0.0, 0.0, 0.0, 0.0, 0.0, 0.0, 0.0, 0.0, 0.0, 0.0, 0.0, -0.0, 0.0, 0.0, 0.0, 0.0, -0.0, 0.0, -0.0, -0.0, -0.0, -0.0, -0.0, 0.0, 0.0, 0.0, 0.0, 0.0, 0.0, 0.0, -0.0, 0.0, -0.0, 0.0, 0.0, -0.0, 0.0, 0.0, -0.0, 0.0, 0.0, 0.0, -0.0, 0.0, -0.0, 0.0, -0.0, 0.01, 0.0, 0.0, 0.0, 0.0, -0.0, 0.0, -0.0, 0.0, -0.0, 0.0, -0.0, 0.01, 0.0, 0.0, 0.0, 0.0, 0.0, 0.0, -0.0, 0.0, -0.0, 0.0, 0.0, 0.01, 0.0, 0.0, 0.0, 0.0, -0.0, 0.0, -0.0, 0.0, -0.0, 0.0, -0.0, 0.01, -0.03, 3.64, -0.04, -3.29, -0.01, 3.17, -0.0, -3.18, -0.0, 3.22, 0.0, -3.18, -0.01, 3.26, -0.0, -3.84, -0.02, 3.86, -0.03, 3.64, -0.04, -3.29, -0.01, 3.17, -0.0, -3.18, -0.0, 3.22, 0.0, -3.18, -0.01, 3.26, -0.0, -3.84, -0.03, 3.87, -0.03, 3.64, -0.04, -3.29, -0.01, 3.17, -0.0, -3.18, -0.0, 3.22, 0.0, -3.18, -0.01, 3.27, -0.0, -3.83, -0.03, 3.91], "structure": {"cell_A": [[-3.753, -6.501, 0.0], [7.507, -4.334, 0.0], [0.0, 0.0, 43.2]], "symbols": "B N B N B N B N B N B N B N B N B N B N B N B N B N B N B N B N B N B N B N B N B N B N B N B N B N B N B N B N B N B N B N B N B N B N B N B N B N B N B N B N B N B N B N B N B N B N B N B N B N B N B N B N B N B N B N B N B N B N B N B N B N B N B N B N B N B N B N B N B N B N B N B N Al Mn Al Mn Al Mn Al Mn Al Mn Al Mn Al Mn Al Mn Al Mn Al Mn Al Mn Al Mn Al Mn Al Mn Al Mn Al Mn Al Mn Al Mn Al Mn Al Mn Al Mn Al Mn Al Mn Al Mn Al Mn Al Mn Al Mn", "substrate_atoms": 144, "positions_from_the_learned_potential_A": [[-1.23, -5.06, 6.71], [0.02, -5.78, 6.71], [-0.01, -5.79, 10.04], [-1.26, -5.07, 10.04], [-1.25, -5.06, 13.41], [-0.0, -5.78, 13.41], [-0.0, -5.78, 16.64], [-1.25, -5.06, 16.64], [-1.26, -5.04, 19.99], [-0.01, -5.76, 19.99], [-0.01, -5.74, 23.48], [-1.27, -5.05, 23.5], [5.02, -7.22, 6.71], [-1.23, -3.61, 6.71], [-1.26, -3.62, 10.04], [4.99, -7.23, 10.04], [5.0, -7.22, 13.41], [-1.25, -3.61, 13.41], [-1.25, -3.61, 16.64], [5.0, -7.22, 16.64], [5.0, -7.21, 19.98], [-1.26, -3.6, 19.98], [-1.28, -3.59, 23.3], [4.97, -7.21, 23.21], [2.52, -7.22, 6.71], [3.77, -7.95, 6.71], [3.74, -7.96, 10.04], [2.49, -7.23, 10.04], [2.5, -7.22, 13.41], [3.75, -7.95, 13.41], [3.75, -7.95, 16.64], [2.5, -7.22, 16.64], [2.5, -7.21, 19.98], [3.75, -7.93, 19.99], [3.73, -7.9, 23.5], [2.44, -7.2, 23.43], [1.27, -5.06, 6.71], [2.52, -5.78, 6.71], [2.49, -5.79, 10.04], [1.24, -5.07, 10.04], [1.25, -5.06, 13.41], [2.5, -5.78, 13.41], [2.5, -5.78, 16.64], [1.25, -5.06, 16.64], [1.24, -5.04, 19.98], [2.5, -5.76, 19.97], [2.46, -5.75, 23.25], [1.22, -5.03, 23.16], [0.02, -2.89, 6.71], [1.27, -3.61, 6.71], [1.24, -3.62, 10.04], [-0.01, -2.9, 10.04], [-0.0, -2.89, 13.41], [1.25, -3.61, 13.41], [1.25, -3.61, 16.64], [-0.0, -2.89, 16.64], [-0.01, -2.87, 19.98], [1.25, -3.6, 19.98], [1.22, -3.59, 23.19], [-0.04, -2.87, 23.21], [6.27, -5.06, 6.71], [0.02, -1.44, 6.71], [-0.01, -1.45, 10.04], [6.25, -5.07, 10.04], [6.26, -5.06, 13.41], [-0.0, -1.44, 13.41], [-0.0, -1.44, 16.64], [6.26, -5.06, 16.64], [6.25, -5.04, 19.99], [-0.01, -1.43, 19.99], [-0.03, -1.43, 23.34], [6.22, -5.04, 23.29], [3.77, -5.06, 6.71], [5.02, -5.78, 6.71], [5.0, -5.79, 10.04], [3.74, -5.07, 10.04], [3.75, -5.06, 13.41], [5.0, -5.78, 13.41], [5.0, -5.78, 16.64], [3.75, -5.06, 16.64], [3.75, -5.04, 19.97], [5.0, -5.76, 19.98], [4.98, -5.76, 23.2], [3.72, -5.05, 23.17], [2.52, -2.89, 6.71], [3.77, -3.61, 6.71], [3.74, -3.62, 10.04], [2.49, -2.9, 10.04], [2.5, -2.89, 13.41], [3.75, -3.61, 13.41], [3.75, -3.61, 16.64], [2.5, -2.89, 16.64], [2.5, -2.87, 19.98], [3.75, -3.6, 19.98], [3.72, -3.6, 23.23], [2.47, -2.87, 23.25], [-2.49, -7.22, 6.71], [-1.23, -7.95, 6.71], [2.49, -1.45, 10.04], [1.24, -0.73, 10.04], [1.25, -0.72, 13.41], [-1.25, -7.95, 13.41], [-1.25, -7.95, 16.64], [1.25, -0.72, 16.64], [-2.51, -7.21, 20.0], [-1.26, -7.93, 20.0], [2.45, -1.45, 23.5], [1.21, -0.72, 23.5], [3.77, -9.39, 6.71], [-2.49, -5.78, 6.71], [-2.51, -5.79, 10.04], [3.74, -9.4, 10.04], [3.75, -9.39, 13.41], [-2.5, -5.78, 13.41], [-2.5, -5.78, 16.64], [3.75, -9.39, 16.64], [3.75, -9.37, 19.99], [-2.51, -5.76, 20.0], [-2.53, -5.77, 23.71], [3.7, -9.36, 23.61], [1.27, -9.39, 6.71], [2.52, -10.11, 6.71], [6.25, -3.62, 10.04], [4.99, -2.9, 10.04], [5.0, -2.89, 13.41], [2.5, -10.11, 13.41], [2.5, -10.11, 16.64], [5.0, -2.89, 16.64], [1.25, -9.38, 19.99], [2.5, -10.1, 19.99], [6.21, -3.6, 23.42], [4.96, -2.89, 23.29], [0.02, -7.22, 6.71], [1.27, -7.95, 6.71], [1.24, -7.96, 10.04], [-0.01, -7.23, 10.04], [-0.0, -7.22, 13.41], [1.25, -7.95, 13.41], [1.25, -7.95, 16.64], [-0.0, -7.22, 16.64], [-0.01, -7.21, 19.99], [1.25, -7.93, 19.99], [1.21, -7.96, 23.46], [-0.03, -7.21, 23.69], [-0.44, -7.75, 36.49], [0.99, -2.37, 35.85], [1.18, -4.94, 35.21], [-1.14, -6.06, 34.57], [2.8, -2.13, 33.93], [0.48, -3.25, 33.29], [0.67, -5.82, 32.65], [-1.65, -6.94, 32.01], [2.29, -3.01, 31.37], [-0.02, -4.13, 30.74], [0.16, -6.7, 30.1], [1.6, -1.33, 29.46], [1.78, -3.89, 28.82], [-0.53, -5.02, 28.18], [-0.35, -7.59, 27.54], [1.09, -2.21, 26.9], [1.27, -4.78, 26.26], [-1.04, -5.9, 25.62], [2.06, -9.19, 36.49], [3.5, -3.81, 35.85], [3.68, -6.38, 35.21], [1.36, -7.51, 34.57], [5.3, -3.57, 33.93], [2.99, -4.7, 33.29], [3.17, -7.26, 32.65], [0.86, -8.39, 32.01], [4.79, -4.46, 31.37], [2.48, -5.58, 30.74], [2.66, -8.15, 30.1], [4.1, -2.77, 29.46], [4.28, -5.34, 28.82], [1.97, -6.46, 28.18], [2.15, -9.03, 27.54], [3.59, -3.65, 26.9], [3.78, -6.22, 26.26], [1.46, -7.34, 25.62], [-2.94, -6.3, 36.49], [6.0, -5.26, 35.85], [-1.32, -3.49, 35.21], [3.87, -8.95, 34.57], [0.3, -0.68, 33.93], [5.49, -6.14, 33.29], [-1.83, -4.38, 32.65], [3.36, -9.83, 32.01], [-0.21, -1.57, 31.37], [4.98, -7.02, 30.74], [-2.34, -5.26, 30.1], [6.6, -4.21, 29.46], [-0.72, -2.45, 28.82], [4.47, -7.91, 28.18], [-2.85, -6.14, 27.54], [6.09, -5.1, 26.9], [-1.23, -3.33, 26.26], [3.96, -8.79, 25.62]], "relaxed_positions_A": [[-1.23, -5.06, 6.71], [0.02, -5.78, 6.71], [-0.01, -5.79, 10.04], [-1.26, -5.07, 10.04], [-1.25, -5.06, 13.41], [0.0, -5.78, 13.41], [0.0, -5.78, 16.64], [-1.25, -5.06, 16.64], [-1.24, -5.03, 19.9], [0.01, -5.75, 19.89], [0.01, -5.72, 23.12], [-1.24, -5.0, 23.14], [5.02, -7.22, 6.71], [-1.23, -3.61, 6.71], [-1.26, -3.62, 10.04], [4.99, -7.23, 10.04], [5.0, -7.22, 13.41], [-1.25, -3.61, 13.41], [-1.25, -3.61, 16.64], [5.0, -7.22, 16.64], [5.02, -7.2, 19.9], [-1.24, -3.58, 19.9], [-1.24, -3.55, 23.16], [5.02, -7.16, 23.16], [2.52, -7.22, 6.71], [3.77, -7.95, 6.71], [3.74, -7.96, 10.04], [2.49, -7.23, 10.04], [2.5, -7.22, 13.41], [3.75, -7.95, 13.41], [3.75, -7.95, 16.64], [2.5, -7.22, 16.64], [2.52, -7.2, 19.9], [3.77, -7.92, 19.9], [3.77, -7.88, 23.19], [2.51, -7.16, 23.13], [1.27, -5.06, 6.71], [2.52, -5.78, 6.71], [2.49, -5.79, 10.04], [1.24, -5.07, 10.04], [1.25, -5.06, 13.41], [2.5, -5.78, 13.41], [2.5, -5.78, 16.64], [1.25, -5.06, 16.64], [1.27, -5.03, 19.89], [2.52, -5.75, 19.89], [2.51, -5.72, 23.13], [1.26, -5.0, 23.1], [0.02, -2.89, 6.71], [1.27, -3.61, 6.71], [1.24, -3.62, 10.04], [-0.01, -2.9, 10.04], [0.0, -2.89, 13.41], [1.25, -3.61, 13.41], [1.25, -3.61, 16.64], [0.0, -2.89, 16.64], [0.01, -2.86, 19.9], [1.26, -3.58, 19.89], [1.26, -3.55, 23.14], [0.01, -2.83, 23.16], [6.27, -5.06, 6.71], [0.02, -1.44, 6.71], [-0.01, -1.45, 10.04], [6.25, -5.07, 10.04], [6.26, -5.06, 13.41], [0.0, -1.44, 13.41], [0.0, -1.44, 16.64], [6.26, -5.06, 16.64], [6.27, -5.03, 19.9], [0.01, -1.42, 19.9], [0.01, -1.39, 23.2], [6.27, -5.0, 23.21], [3.77, -5.06, 6.71], [5.02, -5.78, 6.71], [5.0, -5.79, 10.04], [3.74, -5.07, 10.04], [3.75, -5.06, 13.41], [5.0, -5.78, 13.41], [5.0, -5.78, 16.64], [3.75, -5.06, 16.64], [3.77, -5.03, 19.9], [5.02, -5.75, 19.9], [5.01, -5.72, 23.18], [3.76, -5.0, 23.15], [2.52, -2.89, 6.71], [3.77, -3.61, 6.71], [3.74, -3.62, 10.04], [2.49, -2.9, 10.04], [2.5, -2.89, 13.41], [3.75, -3.61, 13.41], [3.75, -3.61, 16.64], [2.5, -2.89, 16.64], [2.51, -2.86, 19.9], [3.77, -3.58, 19.9], [3.76, -3.55, 23.16], [2.51, -2.83, 23.15], [-2.49, -7.22, 6.71], [-1.23, -7.95, 6.71], [2.49, -1.45, 10.04], [1.24, -0.73, 10.04], [1.25, -0.72, 13.41], [-1.25, -7.95, 13.41], [-1.25, -7.95, 16.64], [1.25, -0.72, 16.64], [-2.49, -7.2, 19.9], [-1.24, -7.92, 19.9], [2.51, -1.39, 23.16], [1.26, -0.66, 23.2], [3.77, -9.39, 6.71], [-2.49, -5.78, 6.71], [-2.51, -5.79, 10.04], [3.74, -9.4, 10.04], [3.75, -9.39, 13.41], [-2.5, -5.78, 13.41], [-2.5, -5.78, 16.64], [3.75, -9.39, 16.64], [3.77, -9.36, 19.9], [-2.49, -5.75, 19.9], [-2.49, -5.72, 23.21], [3.77, -9.33, 23.28], [1.27, -9.39, 6.71], [2.52, -10.11, 6.71], [6.25, -3.62, 10.04], [4.99, -2.9, 10.04], [5.0, -2.89, 13.41], [2.5, -10.11, 13.41], [2.5, -10.11, 16.64], [5.0, -2.89, 16.64], [1.27, -9.36, 19.9], [2.52, -10.09, 19.91], [6.26, -3.56, 23.23], [5.02, -2.83, 23.18], [0.02, -7.22, 6.71], [1.27, -7.95, 6.71], [1.24, -7.96, 10.04], [-0.01, -7.23, 10.04], [0.0, -7.22, 13.41], [1.25, -7.95, 13.41], [1.25, -7.95, 16.64], [0.0, -7.22, 16.64], [0.01, -7.2, 19.9], [1.26, -7.92, 19.9], [1.26, -7.89, 23.14], [0.01, -7.17, 23.13], [-0.47, -7.89, 37.16], [0.96, -2.51, 36.52], [1.15, -5.08, 35.88], [-1.17, -6.2, 35.25], [2.77, -2.27, 34.61], [0.45, -3.39, 33.97], [0.64, -5.96, 33.33], [-1.68, -7.08, 32.69], [2.26, -3.15, 32.05], [-0.05, -4.26, 31.37], [0.11, -6.87, 30.76], [1.54, -1.5, 30.09], [1.74, -4.05, 29.38], [-0.59, -5.2, 28.84], [-0.41, -7.78, 28.19], [1.04, -2.36, 27.31], [1.18, -5.02, 26.79], [-1.16, -6.19, 26.24], [2.03, -9.33, 37.16], [3.46, -3.95, 36.52], [3.65, -6.52, 35.88], [1.33, -7.64, 35.25], [5.27, -3.71, 34.61], [2.95, -4.84, 33.97], [3.14, -7.4, 33.33], [0.82, -8.53, 32.69], [4.76, -4.59, 32.05], [2.45, -5.7, 31.37], [2.61, -8.32, 30.76], [4.05, -2.95, 30.09], [4.24, -5.5, 29.38], [1.91, -6.64, 28.84], [2.1, -9.22, 28.18], [3.55, -3.81, 27.31], [3.68, -6.48, 26.8], [1.33, -7.63, 26.23], [-2.98, -6.44, 37.16], [5.97, -5.4, 36.52], [-1.35, -3.63, 35.88], [3.84, -9.09, 35.25], [0.27, -0.82, 34.61], [5.46, -6.28, 33.97], [-1.86, -4.51, 33.33], [3.33, -9.97, 32.69], [-0.24, -1.7, 32.05], [4.96, -7.15, 31.37], [-2.39, -5.43, 30.76], [6.55, -4.39, 30.08], [-0.76, -2.61, 29.38], [4.42, -8.08, 28.84], [-2.92, -6.33, 28.18], [6.05, -5.26, 27.31], [-1.33, -3.59, 26.8], [3.84, -9.09, 26.18]], "largest_force_eV_per_A": 0.072}, "notes_on_the_results": {"warnings": ["The MnAl that is made as a ferromagnet has extra Mn (Fang et al., Sci. Rep. 8, 2525), which this crystal lacks."]}, "run_times": ["structure search with the learned potential PET-MAD and D3 (198 atoms): 924 s on 16 vCPUs (AMD EPYC).", "r²SCAN+rVV10 potentials and edges of a bulk crystal in our DFT code (4 atoms): 3 s on 16 vCPUs (AMD EPYC).", "HSE06 band edges of a bulk crystal in our DFT code (4 atoms): 4 s on 16 vCPUs (AMD EPYC).", "r²SCAN+rVV10 relaxation of a slab in our DFT code, 6 runs (54 to 198 atoms): 57 to 2,498 s each on 16 vCPUs (Intel Xeon).", "r²SCAN+rVV10 single point of a slab in our DFT code, 2 runs (198 atoms): 168 to 187 s each on 60 vCPUs (AMD EPYC, Intel Xeon).", "r²SCAN+rVV10 single point of a slab in our DFT code, 3 runs (54 to 144 atoms): 92 to 160 s each on 16 vCPUs (Intel Xeon)."]}